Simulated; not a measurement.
{"formula": "CuHgInTe3", "space_group": "Cm", "property": "Bader charges", "method": {"name": "r²SCAN+rVV10, with Bader's analysis of the density", "program": "our DFT code", "known_error": "In our tests on over 100 crystals, our DFT code's and VASP's mean charges of an element differed by 0.01 e in the median, and by about 0.3 e at most, in perchlorates, where our DFT code's match a calculation with all the electrons."}, "notes": ["Sites are numbered by element in the order of the structure's list, and are given only where an element's atoms differ by 0.05 e or more.", "A Bader charge is not an oxidation state: in a salt it's usually smaller, and in an alloy it also counts how the atoms share the space.", "Our own script averages the atoms' charges, and gives any maximum of the density on a bond between two like atoms of a non-metal or metalloid to those atoms.", "Electrons between the atoms, as in an electride, count as an atom's unless the density has a maximum there.", "The values leave out spin–orbit coupling.", "The remaining notes are on the crystal's structure and ground state.", "r²SCAN+rVV10 puts Cu's and Ag's filled d levels too high, so such a compound's gap is typically 0.6 to 1.1 eV too narrow, and can close."], "structure": {"cell": {"a": 14.804, "b": 4.452, "c": 6.318, "beta": 115.28}, "sites": [["Cu", "2a", 0, 0, 0], ["Hg", "2a", 0.3405, 0, 0.324], ["In", "2a", 0.6625, 0, 0.6391], ["Te", "2a", 0.1544, 0, 0.9096], ["Te", "2a", 0.5006, 0, 0.2007], ["Te", "2a", 0.8449, 0, 0.605]], "relaxed_in": "r²SCAN+rVV10", "starting_structure": "a calculated one, made by putting other elements into a structure from the Materials Project or the Crystallography Open Database and relaxing it with the learned potential PET-OMat"}, "values": {"mean_charges_e": {"Cu": 0.22, "Hg": 0.15, "In": 0.8, "Te": -0.39}, "charges_of_unlike_sites_e": {"Te1": -0.46, "Te2": -0.37, "Te3": -0.34}, "mean_basin_volumes_Å3": {"Cu": 17.3, "Hg": 29.4, "In": 24.9, "Te": 38.9}}, "ground_state": {"method": "r²SCAN+rVV10", "program": "our DFT code", "energy_above_hull_meV_per_atom": 4, "magnetic_order": "none"}, "run_times": {"this_property": ["Our DFT code, r²SCAN+rVV10 single point with Bader charges (6 atoms, 480 k-points): 23 s on 16 vCPUs (Intel Xeon)."]}}